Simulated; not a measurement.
{"formula": "CrSnAsO6", "space_group": "P4_2nm", "property": "lattice thermal conductivity", "of": {"temperature_K": 600}, "method": {"name": "the phonons' Boltzmann equation with three-phonon, four-phonon and isotope scattering but none by spins, and wave-like tunnelling between branches, on forces from r²SCAN+U", "program": "The DFT code, phono3py 4.13 and FourPhonon 1.3, with our own scripts for the force constants", "known_error": "In our test of r²SCAN near 300 K on 44 crystals that are bonded in three dimensions, it lay typically 13% above single crystals' measured values and 50% above polycrystals', and one in ten was off by a factor of 2. None of those was a metal or a magnet, or held hydrogen."}, "notes": ["The conductivity is a mean over directions, for the perfect lattice as it is at 0 K, whether or not that survives to this temperature.", "The force constants were fitted to the forces in 40 randomly displaced supercells, with Born charges found by perturbation theory with PBEsol+U, on the crystal as relaxed in that, with a U of 2.8 eV on Cr.", "The strongest bonds set the cubic forces' share, which says little of a loosely held atom.", "The carriers' medians are weighted by the heat that each mode carries, and that of the free path needn't be the product of the other two. These medians follow whichever modes still carry the heat, so more scattering can raise them.", "Branches are counted from the lowest at each wavevector.", "The phonons' mesh has 405 wavevectors, and a listed mode's share of the heat is that of all its equivalent wavevectors together. The modes nearest Γ also stand for the longer waves that the mesh misses, so their shares, and those of the lowest frequencies, depend on the mesh.", "Tunnelling between branches is in the conductivity, and is left out of the shares of the heat and of the medians.", "The crystal is taken as perfectly ordered, and any mixing of its elements on one kind of site, as in a solid solution, would usually lower the conductivity, and greatly if their masses differ widely.", "An element's sites are numbered in the order in which the structure lists them.", "The heat capacity and the diffusivity too are the vibrations' alone.", "Wavevectors q are in the reciprocal axes of the conventional cell.", "The values leave out spin–orbit coupling.", "The remaining notes are on the crystal's structure and ground state.", "In our tests on oxides, the gap in r²SCAN with a U missed measured ones by 0.5 eV on average, and was about as often too wide as too narrow.", "r²SCAN+U can choose the wrong magnetic order, or give one to a crystal that really has none."], "values": {"conductivity_W_per_m_K": 12, "conductivity_by_axis_W_per_m_K": {"a": 11, "b": 11, "c": 13}, "isotopically_pure_conductivity_W_per_m_K": 12, "conductivity_in_100_nm_grains_W_per_m_K": 7.8, "frequency_below_which_heat_is_carried_in_100_nm_grains_cm-1": {"50%": 118, "90%": 282}, "percent_of_heat_by_the_lowest_three_branches_in_100_nm_grains": 60, "lattice_thermal_diffusivity_mm2_per_s": 3.3, "isochoric_heat_capacity_MJ_per_m3_K": 3.62, "heat_carriers": {"median_free_path_nm": 42, "median_speed_km_per_s": 4.2, "median_lifetime_ps": 8.6, "percent_of_heat_capacity_that_carries_half_the_heat": 0.75}, "frequency_below_which_heat_is_carried_cm-1": {"50%": 93, "90%": 229}, "percent_of_heat_by_frequency_cm-1": {"0 to 50": 17, "50 to 100": 39, "100 to 150": 22, "150 to 200": 10, "200 to 250": 3, "250 to 300": 4, "300 to 350": 2, "over 350": 3}, "percent_of_heat_by_branch": {"1": 30, "2": 19, "3": 22, "4": 4, "5": 8, "6": 3, "7 to 54": 14}, "modes_that_carry_the_most_heat": [{"branch": 3, "at": "q = (1/9, 0, 1/5)", "equivalent_wavevectors": 8, "frequency_cm-1": 87, "speed_km_per_s": 7.9, "lifetime_ps": 14, "percent_of_heat": 5.5}, {"branch": 3, "at": "q = (0, 0, 1/5)", "equivalent_wavevectors": 2, "frequency_cm-1": 67, "speed_km_per_s": 8.9, "lifetime_ps": 36, "percent_of_heat": 4.7}, {"branch": 1, "at": "q = (1/9, 0, 0)", "equivalent_wavevectors": 4, "frequency_cm-1": 36, "speed_km_per_s": 4.3, "lifetime_ps": 54, "percent_of_heat": 3.8}, {"branch": 3, "at": "q = (1/9, 0, 0)", "equivalent_wavevectors": 4, "frequency_cm-1": 56, "speed_km_per_s": 6.8, "lifetime_ps": 22, "percent_of_heat": 3.8}, {"branch": 1, "at": "q = (1/9, 0, 1/5)", "equivalent_wavevectors": 8, "frequency_cm-1": 48, "speed_km_per_s": 4.2, "lifetime_ps": 31, "percent_of_heat": 3.4}, {"branch": 1, "at": "q = (1/9, 1/9, 1/5)", "equivalent_wavevectors": 8, "frequency_cm-1": 47, "speed_km_per_s": 3.7, "lifetime_ps": 32, "percent_of_heat": 2.5}, {"branch": 2, "at": "q = (1/9, 0, 1/5)", "equivalent_wavevectors": 8, "frequency_cm-1": 58, "speed_km_per_s": 5.3, "lifetime_ps": 13, "percent_of_heat": 2.2}, {"branch": 1, "at": "q = (2/9, 1/9, 1/5)", "equivalent_wavevectors": 16, "frequency_cm-1": 74, "speed_km_per_s": 4.4, "lifetime_ps": 12, "percent_of_heat": 2.2}], "heat_capacity_weighted_anharmonic_linewidth_percent_of_frequency": 1.8, "cubic_forces_at_classical_thermal_displacements_percent_of_harmonic": 16, "four_phonon_percent_of_heat_carrying_phonons_scattering": 6, "tunnelling_percent_of_conductivity": 5}, "structure": {"cell": {"a": 4.548, "c": 8.997}, "sites": [["Cr", "2a", 0, 0, 0], ["Sn", "2a", 0, 0, 0.3315], ["As", "2a", 0, 0, 0.6657], ["O", "4c", 0.1824, 0.1824, 0.8229], ["O", "4c", 0.1912, 0.1912, 0.5134], ["O", "4c", 0.2111, 0.2111, 0.1623]], "relaxed_in": "r²SCAN+U (U = 1 eV on Cr)", "starting_structure": "a calculated one from the Alexandria database"}, "ground_state": {"method": "r²SCAN+U", "program": "dft", "energy_above_hull_meV_per_atom": 28, "magnetic_order": "antiferromagnetic"}, "notes_on_the_results": {"notes": ["The forces are those of the antiferromagnetic state that was calculated, at 0 K. Its spins then have less symmetry than the crystal, so the fit averages the force constants over their domains, and misses the harmonic forces by 0.9%. Heat that the spins carry is left out, and so is their scattering of phonons. That scattering would lower the lattice's part, above all where the spins are disordered. In our test at 300 K, MnF₂, MnO and MnTe, and NiO and Fe₂O₃ with a U, came out at 0.7 to 1.4 times their measured conductivities, but Cr₂O₃ at 3.4 times.", "The conductivity would be 6% higher without four-phonon scattering, and unchanged in the relaxation-time approximation.", "Our own correction for the longest sound waves, which phono3py's mesh samples poorly, gives 14% of the conductivity.", "The grains' walls are taken to scatter every phonon. The conductivity in grains includes 0.58 W/(m K) of tunnelling, which was calculated again with the walls' scattering added to the modes' widths.", "Tunnelling isn't calculated again for the mean values without four-phonon scattering and with one isotope of each element, but is held at 0.58 W/(m K).", "By the fitted force constants, the lowest optical mode at Γ is 122 cm⁻¹, moving the atoms mostly perpendicular to c, with 100% of its kinetic energy on O (40% on O3 and 32% on O1); and the lowest mode of the waves that double the cell, at Z, is 75 cm⁻¹, moving the atoms mostly perpendicular to c, with 45% of its kinetic energy on Sn, 22% on O, 21% on As and 12% on Cr. A mode can be low because its atoms are heavy, so these shares needn't show which atom is held most loosely.", "A separate calculation of its harmonic spectrum, by frozen waves, found no imaginary mode at its own wavevectors."]}, "run_times": {"this_property": ["Drawing of randomly displaced supercells: 3 s on 4 vCPUs (AMD EPYC).", "r²SCAN+U single point, 44 runs (spin-polarised): from 21 s (180 atoms, 1 k-point) to 3.2 min (180 atoms, 2×2×2 k-mesh) on 16 vCPUs (AMD EPYC), summing to 39 min.", "PBEsol+U single point (36 atoms, 24 k-points, spin-polarised): 30 s on 4 vCPUs (AMD EPYC).", "PBEsol+U single point (36 atoms, 96 k-points, spin-polarised): 30 s on 16 vCPUs (AMD EPYC).", "PBEsol+U relaxation (36 atoms, 24 k-points, spin-polarised, 6 steps): 22 s on 16 vCPUs (AMD EPYC).", "PBEsol+U single point with band energies, 2 runs (36 atoms, 96 k-points, spin-polarised): 41 s (bands at 20 k-points) and 70 s (bands at 67 k-points) on 16 vCPUs (AMD EPYC).", "PBEsol+U DFPT permittivity and Born charges with their ground state (36 atoms, 54 k-points, further k-points of its own for the field's response, spin-polarised): 2.1 min on 16 vCPUs (AMD EPYC).", "phono3py and FourPhonon, phonon Boltzmann transport with three-phonon scattering and randomly sampled four-phonon processes, after a fit of force constants to given forces (18 atoms, 405 three-phonon q-points): 2.4 min on 16 vCPUs (AMD EPYC).", "Together these used 12 vCPU-hours."]}}